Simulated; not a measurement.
{"formula": "Ca7ZrN6", "space_group": "Ibam", "property": "orbital make-up of the electronic states", "method": {"name": "r²SCAN, with Löwdin's projections of the states", "program": "our DFT code", "known_error": "In our tests on 61 crystals, our DFT code and VASP agreed within 0.05 eV on a centre and 1 point on a share nine times in ten, but another choice of orbitals often changes a share by 10 to 60% of itself, and typically moves a centre by 0.1 eV, or by 0.3 for an early metal's d and 0.7 for a metal's p."}, "notes": ["Our DFT code projects the states on free atoms' orbitals, made orthogonal by Löwdin's method, and our own script averages over energy, so counts and shares are approximate.", "A shell's centre is the mean energy of the middle 80% of its filled states, over all its element's atoms, and its marks are the means around their 10% and 90% points. Its count includes its share of the bonds, so a formally empty shell has one too.", "What a shell has below the lowest energy that is counted, as in the 2s bands of N, O and F, is left out, so its count can be short.", "Energies are from the valence-band top, and states are counted down to −12 eV. A shell may have gaps between its marks, so its centre is a mean and needn't be a level. Weight in a distant band can pull a mark far out, and the centre too.", "The shares of the highest filled and the lowest empty state are means over any states that are degenerate with them. Those within 0.3 eV can differ, since a flatter band nearby can outweigh that state.", "The empty d shell of Ca is projected on for the shares, and not for the counts.", "The d shell of Ca is wide enough to take in part of the neighbours' states, so its weight in the filled states can be too high.", "The remaining notes are on the crystal's structure and ground state.", "The gap in r²SCAN is typically 20 to 30% too narrow, by our tests."], "caution": "Some of these results are doubtful; see the notes after them.", "values": {"filled_shells": {"Zr 4d": {"electrons_per_atom": 2.6, "centre_eV": -1.97, "lower_mark_eV": -5.5, "upper_mark_eV": -1.0}, "N 2p": {"electrons_per_atom": 4.7, "centre_eV": -0.99, "lower_mark_eV": -2.2, "upper_mark_eV": -0.2}}, "shares_within_0.3_eV_of_the_valence_band_top_percent": {"N 2p": 81, "Ca 3d": 14, "Zr 4d": 1, "the rest": 4}, "shares_within_0.3_eV_of_the_conduction_band_bottom_percent": {"Ca 3d": 23, "Zr 4d": 8, "N 2p": 7, "the rest": 62}, "shares_of_the_highest_filled_state_percent": {"N 2p": 87, "Ca 3d": 10, "the rest": 3}, "shares_of_the_lowest_empty_state_percent": {"Ca 3d": 20, "Zr 4d": 6, "N 2p": 5, "the rest": 69}}, "structure": {"cell": {"a": 6.361, "b": 11.737, "c": 12.959}, "sites": [["Ca", "4a", 0, 0, 0.25], ["Ca", "8j", 0.2173, 0.0431, 0], ["Ca", "16k", 0.1125, 0.2724, 0.1217], ["Zr", "4b", 0.5, 0, 0.25], ["N", "8j", 0.1218, 0.8433, 0], ["N", "16k", 0.2003, 0.3914, 0.3286]], "relaxed_in": "r²SCAN", "starting_structure": "a calculated one from the Materials Project"}, "ground_state": {"method": "r²SCAN", "program": "our DFT code", "energy_above_hull_meV_per_atom": 58, "magnetic_order": "none"}, "notes_on_the_results": {"notes": ["The rest of the states lies in shells that aren't named, such as most elements' outer s, or in no orbital, as between the atoms. At the conduction-band bottom it is so large that the named shells are a poor description. Most metals' empty p shells aren't projected on, so their neighbours' counts and shares take in part of that weight."]}, "run_times": {"this_property": ["Our DFT code, r²SCAN single point with density of states, 2 runs (28 atoms, 5×5×5 k-mesh, 10×10×10 k-mesh for the density of states): 91 s each on 16 vCPUs (AMD EPYC).", "Of these, the runs added for the analysis of the shells (methods run: r²SCAN) used 24 vCPU-minutes.", "Of these, the runs added for the analysis of the band edges (methods run: r²SCAN) used 24 vCPU-minutes.", "A calculation may also rest on runs that weren't added for it."]}}